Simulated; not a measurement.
{"formula": "TlPaBr6", "space_group": "C2/m", "property": "electric field gradients and quadrupole couplings", "method": {"name": "r²SCAN+rVV10", "program": "dft", "known_error": "In our tests on 74 crystals, 83 quadrupole couplings of various elements lay typically 10% from the measured ones, and within 25% four times in five, though small ones can be far off."}, "notes": ["The gradients are for atoms at rest. Vzz is the tensor's principal value of largest size. A coupling is the size of eQVzz/h, for the isotope's tabulated quadrupole moment Q (Stone, IAEA, INDC(NDS)-0833, 2021). A site's number counts its element's sites in the structure's order. The gradients are calculated with harder PAW data than usual, which can change the gradients at elements other than Pa by about a tenth.", "Spin–orbit coupling is left out, which can move the gradients at and beside Tl and Pa. In our tests it moved some heavy elements' by next to nothing, and Bi's in Bi₂Se₃ by over half.", "The remaining notes are on the crystal's structure and ground state.", "Few compounds of Pa have been made, so a missing competing phase is likelier than usual.", "Where empty 5f levels set the gap, that in r²SCAN+rVV10 can be far narrower than a hybrid functional's, and we haven't tested it against measurement.", "With spin–orbit coupling a gap in r²SCAN+rVV10 is usually too narrow, so it needn't be nearer the real one than the gap without."], "caution": "Some of these results are doubtful; see the notes after them.", "values": {"sites": {"Tl": {"Vzz_1e21_V_per_m2": -6.59, "asymmetry": 0.49}, "Pa": {"Vzz_1e21_V_per_m2": -3.18, "asymmetry": 0.24, "Vzz_axis": "at 79° to its shortest bond (to Br)"}, "Br1": {"Vzz_1e21_V_per_m2": 12.4, "asymmetry": 0.18, "isotope": "79Br", "quadrupole_coupling_size_MHz": 92.8, "highest_NQR_line_MHz": 46.6}, "Br2": {"Vzz_1e21_V_per_m2": -7.64, "asymmetry": 0.94, "isotope": "79Br", "quadrupole_coupling_size_MHz": 57.0, "highest_NQR_line_MHz": 32.4}}}, "structure": {"cell": {"a": 7.941, "b": 11.09, "c": 6.864, "beta": 104.37}, "sites": [["Tl", "2a", 0, 0, 0], ["Pa", "2d", 0, 0.5, 0.5], ["Br", "4i", 0.2228, 0, 0.6603], ["Br", "8j", 0.1561, 0.3286, 0.7654]], "relaxed_in": "r²SCAN+rVV10", "starting_structure": "a calculated one from the Alexandria database"}, "ground_state": {"method": "r²SCAN+rVV10", "program": "dft", "energy_above_hull_meV_per_atom": 0, "magnetic_order": "none"}, "notes_on_the_results": {"notes": ["Where the asymmetry is near 1, Vzz's sign and axis say little.", "The remaining notes are on the crystal's structure and ground state.", "The crystal's relaxation moved far from the starting structure."]}, "run_times": {"this_property": ["r²SCAN+rVV10 single point with electric field gradients (8 atoms, 144 k-points, 800 eV cutoff): 3.1 min on 4 vCPUs (Intel Xeon)."]}}